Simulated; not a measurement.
{"formula": "Cd3ZnS4", "space_group": "P-43m", "property": "surface energy and band edges", "of": {"face": "(2 1 1)", "terminations": ["S, with CdZnS at 0.13 Å beneath it as cut", "Cd2S2, with CdZnS at 1.21 Å beneath it as cut"]}, "method": {"name": "r²SCAN on a slab", "program": "dft"}, "notes": ["The cut breaks 6.2 Cd–S (2.54 Å) and 3.7 Zn–S (2.36 Å) bonds per nm², for the two new faces together.", "The slab's two sides differ, so its energy and stress are their means, and any pair of numbers is in the order of the terminations.", "The slab is bare and stoichiometric. A learned potential (PET-OMat) chose its cut.", "The remaining notes are on the crystal's structure and ground state.", "The gap in r²SCAN is typically 20 to 30% too narrow, by our tests."], "caution": "Some of these results are doubtful; see the notes after them.", "values": {"mean_surface_energy_J_per_m2": null, "ionisation_energy_eV": null, "electron_affinity_eV": null}, "structure": {"cell": {"a": 5.753}, "sites": [["Cd", "3c", 0, 0.5, 0.5], ["Zn", "1a", 0, 0, 0], ["S", "4e", 0.2365, 0.2365, 0.2365]], "relaxed_in": "r²SCAN", "starting_structure": "a calculated one from the Materials Project", "slab": {"atoms": 128, "thickness_A": 18.8, "surface_cell": {"a": 8.14, "b": 19.93, "gamma": 90.0}}}, "ground_state": {"method": "r²SCAN", "program": "dft", "energy_above_hull_meV_per_atom": 13, "magnetic_order": "none"}, "notes_on_the_results": {"notes": ["As cut, the slab has an electric field inside, from a polar cut or from charge that passes between its sides, and it wasn't relaxed. Another termination of this face needn't have one. Such a field tilts a slab's levels, and makes its energy depend on its thickness. So its figures are unreliable, and none is given as a value."], "on_the_method": {"known_error": "None applies, since it gives no value."}}, "run_times": {"this_property": ["The learned potential PET-OMat, first guess at the structure, which DFT may not use (8 atoms): 10 s on 4 vCPUs (Intel Xeon).", "The learned potential PET-OMat, screening and relaxations of candidate slabs, 4 runs (at most 128 atoms): from 37 s (1 face) to 4.2 min (9 faces) on 16 vCPUs, summing to 8.0 min.", "r²SCAN single point, 13 runs: from 13 s (16 atoms, 66 k-points) to 5.0 min (96 atoms, 21 k-points, cell with vacuum) on 16 vCPUs (AMD EPYC), summing to 27 min.", "r²SCAN single point, 10 runs: from 9 s (8 atoms, 72 k-points) to 78 s (8 atoms, 1,176 k-points) on 4 vCPUs, summing to 5.2 min.", "r²SCAN relaxation in a fixed cell, 2 runs (24 atoms, cell with vacuum, 4 steps): 24 s (6 k-points) and 43 s (9 k-points) on 4 vCPUs (Intel Xeon).", "r²SCAN relaxation in a fixed cell, 2 runs (cell with vacuum): 13 s (32 atoms, 9 k-points, 2 steps) and 21 s (40 atoms, 6 k-points, 4 steps) on 16 vCPUs (AMD EPYC).", "r²SCAN single point with band energies, 2 runs (cell with vacuum): 28 s (32 atoms, 16 k-points, bands at 20 k-points) and 50 s (40 atoms, 12 k-points, bands at 22 k-points) on 16 vCPUs (AMD EPYC).", "r²SCAN single point with band energies (8 atoms, 54 k-points, bands at 1 k-point): 6 s on 4 vCPUs (AMD EPYC).", "HSE06 single point, 3 runs: from 9 s (8 atoms, 54 k-points) to 53 s (24 atoms, 6 k-points, cell with vacuum) on 16 vCPUs (AMD EPYC), summing to 1.7 min.", "Together these used 11 vCPU-hours.", "These runs were for 6 cuts of its faces together."]}}